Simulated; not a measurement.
{"formula": "RbKCoCl4", "space_group": "P2_1/m", "property": "refractive index and optical absorption", "method": {"name": "r²SCAN+U+rVV10 by independent particles, moved to HSE06's gap, without excitons, local fields, phonons or spin–orbit coupling", "program": "dft", "known_error": "We have no test on magnets, and in our tests on 54 other crystals with direct gaps over 1.2 eV, it missed the refractive index measured below the gap by 3% on average."}, "notes": ["In a magnet one shift for all transitions is crude, and those within an ion's own shell, which colour many such crystals, are missing.", "The onsets share the error of HSE06's gap. In our tests on 44 magnetic insulators of 3d metals, HSE06 missed the measured gap, mostly an edge of absorption, by 0.7 eV on average, and was usually too wide.", "The remaining notes are on the crystal's structure and ground state.", "In our tests on five chlorides and bromides, the gap in r²SCAN with a U was up to 1.5 eV too narrow.", "r²SCAN+U+rVV10 can choose the wrong magnetic order, or give one to a crystal that really has none."], "structure": {"cell": {"a": 6.708, "b": 6.968, "c": 9.116, "beta": 110.07}, "sites": [["Rb", "2e", 0.1999, 0.25, 0.4182], ["K", "2e", 0.2974, 0.25, 0.9606], ["Co", "2e", 0.7067, 0.25, 0.7932], ["Cl", "2e", 0.8843, 0.25, 0.0553], ["Cl", "2e", 0.9189, 0.25, 0.6469], ["Cl", "4f", 0.5165, 0.4953, 0.2639]], "relaxed_in": "r²SCAN+U+rVV10 (U = 2.3 eV on Co)", "starting_structure": "a calculated one from the Alexandria database"}, "values": {"refractive_index_at_long_wavelengths": 1.63, "electronic_permittivity": 2.65, "refractive_index_at_589_nm": 1.65, "refractive_index_at_589_nm_by_polarisation": {"along b": 1.64, "at 42° from a": 1.65, "at 22° from c": 1.66}, "birefringence_at_long_wavelengths": 0.012, "birefringence_at_589_nm": 0.012, "abbe_number": 42, "onset_of_direct_absorption_at_1_per_μm_eV": 4.73, "onset_above_band_gap_eV": 0.04, "onset_of_direct_absorption_at_10_per_μm_eV": 4.88, "direct_absorption_at_589_nm_per_μm": 0, "efficiency_of_an_ideal_solar_cell_0.5_μm_thick_by_direct_absorption_percent": 0.0}, "ground_state": {"method": "r²SCAN+U+rVV10", "program": "dft", "energy_above_hull_meV_per_atom": 4, "magnetic_order": "antiferromagnetic"}, "notes_on_the_results": {"notes": ["Every transition is moved up by 1.04 eV, which makes the least direct gap 4.72 eV, as in HSE06. The band gap in HSE06 is 4.69 eV, and without phonons nothing is absorbed between the two.", "The transition across r²SCAN+U+rVV10's least direct gap is weak: its Kane energy 2|p|²/m is 0.02 eV, as a mean over polarisations. The first transition at that point whose mean Kane energy is 1 eV or more lies 2.95 eV higher.", "The polarisations' onsets lie close together: their spread, from where one reaches 1 per μm to where all do, is 0.08 eV.", "Up to 12 eV, the mean ε₂, smoothed by 0.1 eV, has peaks of 0.55 at 4.9 eV, 0.96 at 5.9 eV, 1.0 at 7.1 eV and 2.0 at 8.1 eV."]}, "run_times": {"this_property": ["HSE06 single point with band energies (28 atoms, 9 k-points, bands at 10 k-points, spin-polarised): 2.2 min on 32 vCPUs (Intel Xeon).", "r²SCAN+U+rVV10 single point with independent-particle optics (28 atoms, 48 k-points, 24-point k-mesh for the optics, 287 bands, k·p interpolation between the k-points, spin-polarised): 3.1 min on 16 vCPUs (Intel Xeon).", "r²SCAN+U+rVV10 single point with independent-particle optics (28 atoms, 48 k-points, 1 k-point for the optics, 89 empty bands, spin-polarised): 3.0 min on 16 vCPUs (Intel Xeon).", "Together these used 2.8 vCPU-hours."]}}